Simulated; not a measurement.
{"formula": "Cd3ZnSe4", "space_group": "P-43m", "property": "surface energy and band edges", "of": {"face": "(1 0 0)", "termination": "half a plane of Cd, with 2 Se at 1.57 Å beneath it as cut"}, "method": {"name": "r²SCAN+rVV10 on a slab, with HSE06 for the band edges that are marked so", "program": "dft", "known_error": "In our tests on ten faces, ionisation energies were on average 0.4 eV off in HSE06 and 0.8 in r²SCAN, and up to 1.1 and 1.7 too low (MgO), and seven faces' affinities 0.3 and 0.4 eV off on average, and up to 0.9 and 1.2; the surface energy is untested."}, "notes": ["The cut leaves half of one plane on each side, and a face that ends in a whole plane can have very different values.", "The cut breaks 11.2 Cd–Se (2.64 Å) bonds per nm², for the two new faces together.", "The slab is bare and stoichiometric. A learned potential (PET-OMat) chose its cut and starting positions, from which r²SCAN+rVV10 relaxed it, with its middle held. A reconstruction may have been missed.", "The remaining notes are on the crystal's structure and ground state.", "The gap in r²SCAN+rVV10 is typically 20 to 30% too narrow, by our tests."], "caution": "Some of these results are doubtful; see the notes after them.", "values": {"surface_energy_J_per_m2": 0.61, "ionisation_energy_eV": 5.63, "electron_affinity_eV": 4.45, "ionisation_energy_hse06_eV": 5.9, "electron_affinity_hse06_eV": 4.21, "gap_at_face_eV": 1.17, "tensile_surface_stress_averaged_over_directions_N_per_m": 0.1, "outer_atoms_move_out_from_slab_middle_A": {"Cd": -1.32}}, "structure": {"cell": {"a": 5.984}, "sites": [["Cd", "3c", 0, 0.5, 0.5], ["Zn", "1a", 0, 0, 0], ["Se", "4e", 0.2376, 0.2376, 0.2376]], "relaxed_in": "r²SCAN+rVV10", "starting_structure": "a calculated one from the Materials Project", "slab": {"atoms": 32, "thickness_A": 23.9, "surface_cell": {"a": 5.98, "b": 5.98, "gamma": 90.0}}}, "ground_state": {"method": "r²SCAN+rVV10", "program": "dft", "energy_above_hull_meV_per_atom": 9, "magnetic_order": "none"}, "notes_on_the_results": {"notes": ["Relaxing moves Cd atoms by up to 1.3 Å, so the values are of a face that has rearranged, and may no longer end as it was cut."]}, "run_times": {"this_property": ["The learned potential PET-OMat, first guess at the structure, which DFT may not use (8 atoms): 11 s on 4 vCPUs (Intel Xeon).", "The learned potential PET-OMat, screening and relaxations of candidate slabs, 3 runs (at most 128 atoms): from 34 s (1 face) to 3.4 min (9 faces) on 16 vCPUs, summing to 5.3 min.", "r²SCAN+rVV10 single point, 4 runs (cell with vacuum): from 23 s (32 atoms, 16 k-points) to 2.3 min (72 atoms, 8 k-points) on 16 vCPUs (AMD EPYC), summing to 4.5 min.", "r²SCAN+rVV10 single point, 8 runs: from 6 s (8 atoms, 72 k-points) to 77 s (40 atoms, 12 k-points, cell with vacuum) on 4 vCPUs, summing to 5.0 min.", "r²SCAN+rVV10 relaxation in a fixed cell, 3 runs (cell with vacuum): from 46 s (24 atoms, 6 k-points, 4 steps) to 76 s (40 atoms, 6 k-points, 4 steps) on 4 vCPUs, summing to 3.2 min.", "r²SCAN+rVV10 relaxation in a fixed cell, 2 runs (cell with vacuum): 14 s (32 atoms, 9 k-points, 2 steps) and 43 s (48 atoms, 3 k-points, 5 steps) on 16 vCPUs (AMD EPYC).", "r²SCAN+rVV10 single point with band energies, 2 runs (cell with vacuum): 40 s (32 atoms, 16 k-points, bands at 20 k-points) and 96 s (40 atoms, 12 k-points, bands at 22 k-points) on 16 vCPUs (AMD EPYC).", "r²SCAN+rVV10 single point with band energies, 2 runs (8 atoms, bands at 1 k-point): 6 s (32 k-points) and 7 s (5×5×5 k-mesh) on 4 vCPUs (AMD EPYC).", "HSE06 single point (8 atoms, 5×5×5 k-mesh): 16 s on 16 vCPUs (AMD EPYC).", "HSE06 single point, 2 runs (24 atoms, cell with vacuum): 5.8 min (9 k-points) and 9.3 min (6 k-points) on 16 vCPUs (AMD EPYC).", "Together these used 8.1 vCPU-hours.", "These runs were for 3 cuts of its faces together."]}}